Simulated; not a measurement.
{"formula": "CuGaO2", "space_group": "R-3m", "property": "relaxed structure and ground state", "method": {"name": "PBEsol", "program": "dft", "in_general": "The crystal is relaxed with density functional theory in a plane-wave PAW code, using PBEsol, a GGA functional, with spin. DFT starts from a learned potential's guess (PET-MAD or PET-OMat) where that lies near the starting structure, and from the starting structure too where the guess goes far. A few collinear magnetic orders are tried wherever a moment survives, and the relaxation keeps the starting symmetry unless such an order lowers it. All this is at 0 K, for perfectly ordered crystals, without zero-point energy, spin–orbit coupling, a Hubbard U or long-range dispersion forces."}, "values": {"volume_Å3_per_atom": 10.9, "density_g_per_cm3": 6.3, "formation_energy_eV_per_atom": -1.375, "band_gap_eV": 0.93, "least_direct_gap_eV": 1.66, "magnetic_order": "none"}, "structure": {"cell": {"a": 2.971, "c": 17.11}, "sites": [["Cu", "3a", 0, 0, 0], ["Ga", "3b", 0, 0, 0.5], ["O", "6c", 0, 0, 0.1076]], "relaxed_in": "PBEsol", "starting_structure": "a calculated one from the Materials Project", "before_relaxation": {"space_group": "R-3m", "cell": {"a": 2.971, "c": 17.187}, "sites": [["Cu", "3a", 0, 0, 0], ["Ga", "3b", 0, 0, 0.5], ["O", "6c", 0, 0, 0.1078]]}}, "notes_on_the_results": {"notes": ["Relaxed CuGaO₂: space group R-3m, 4 atoms in the primitive cell, 10.90 Å³ per atom, 6.30 g/cm³", "Neighbours: Cu has 2 O at 1.84 Å (180° apart). Ga has 6 O at 1.99 Å [GaO₆ octahedron, angles 84 to 96°]. O has 1 Cu at 1.84 Å and 3 Ga at 1.99 Å. The shortest Cu–Cu distance is 2.97 Å, Ga–Ga 2.97 Å and Cu–Ga 3.33 Å.", "Formation energy: −1.375 eV per atom, from fcc Cu (space group Fm-3m), α-Ga (space group Cmce) and O₂ molecules.", "Magnetism: no moments. No lower state came from starting with parallel or opposed spins.", "Band gap (PBEsol): 0.93 eV, indirect, from the zone-boundary point k = (0, 0.5, 1) to Γ. The least direct gap is 1.66 eV, at Γ. Here k is in the reciprocal axes of the conventional cell."]}, "run_times": {"this_calculation": ["The learned potential PET-MAD, first guess at the structure, which DFT may not use (4 atoms): 10 s on 4 vCPUs (AMD EPYC).", "PBEsol single point, 6 runs: from 2 s (4 atoms, 392 k-points, light settings) to 14 s (8 atoms, 196 k-points, spin-polarised, light settings) on 4 vCPUs, summing to 34 s.", "PBEsol relaxation (4 atoms, 400 k-points, 5 steps): 15 s on 4 vCPUs (Intel Xeon).", "PBEsol single point with band energies, 2 runs (4 atoms, 578 k-points): 2 s (bands at 40 k-points) and 4 s (bands at 301 k-points) on 4 vCPUs (AMD EPYC).", "Together these used 4.3 vCPU-minutes."]}}